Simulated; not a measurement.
{"formula": "La2Ti2O7", "space_group": "Cmc2_1", "property": "Seebeck coefficient against doping and temperature", "of": {"carriers": "holes"}, "method": {"name": "Boltzmann equation at a constant relaxation time, on r²SCAN's bands with spin–orbit coupling", "program": "The DFT code and BoltzTraP2 26.3.1", "known_error": "In our only tests with gaps over 1 eV in r²SCAN, on three oxides and TiCoSb, whose gaps reach 2.2 eV, it fell short of all 14 measured coefficients, typically by a third. Our checks add no k-points between the lines that a note describes, so a value can occasionally be off by several times what they show, above all where many bands cross near an edge, as in a supercell."}, "notes": ["Each mass is that of one parabolic band with as many holes and the same conductivity or Seebeck coefficient.", "While one sign of carrier conducts, the coefficient depends on how the relaxation time changes with energy, and not on its length. The second set of values has scattering in proportion to the density of states, which in doped crystals missed measurements by more, nearly always falling short, and sometimes had the wrong sign.", "Doping only moves the Fermi level in the static crystal's bands, which is crude at 10²¹ per cm³. Phonon drag and polarons are left out, and whether the crystal can be so doped or so heated isn't calculated.", "The remaining notes are on the crystal's structure and ground state.", "A real form can lie above another if it is made at high pressure or temperature. DFT can also misrank two forms, as r²SCAN puts rutile above anatase, and hcp Co above bcc.", "In a wide-gap oxide of Ti, V, Nb, Ta, Mo or W, the gap in r²SCAN is typically 0 to 15% below the measured edge of absorption, by our tests."], "caution": "Some of these results are doubtful; see the notes after them.", "structure": {"cell": {"a": 3.909, "b": 25.591, "c": 5.581}, "sites": [["La", "4a", 0, 0.0525, 0], ["La", "4a", 0, 0.2022, 0.4169], ["Ti", "4a", 0, 0.337, 0.458], ["Ti", "4a", 0, 0.4392, 0.9972], ["O", "4a", 0, 0.0497, 0.527], ["O", "4a", 0, 0.1536, 0.9998], ["O", "4a", 0, 0.2805, 0.6734], ["O", "4a", 0, 0.2975, 0.1935], ["O", "4a", 0, 0.383, 0.8089], ["O", "4a", 0, 0.4077, 0.3166], ["O", "4a", 0, 0.4889, 0.7369]], "relaxed_in": "r²SCAN", "starting_structure": "a measured one from the Crystallography Open Database"}, "values": {"net_doping_per_cm3": [1e+18, 1e+19, 1e+20, 1e+21], "seebeck_coefficient_microvolt_per_K": {"300 K": [716, 517, 318, 122], "600 K": [785, 586, 388, 195], "900 K": [833, 635, 437, 242]}, "seebeck_coefficient_with_scattering_by_density_of_states_microvolt_per_K": {"300 K": [706, 508, 308, 98], "600 K": [751, 552, 354, 153], "900 K": [792, 593, 395, 198]}, "seebeck_coefficient_by_axis_microvolt_per_K": {"a": {"300 K": [713, 514, 315, 115], "600 K": [772, 574, 375, 179], "900 K": [815, 617, 419, 223]}, "b": {"300 K": [836, 638, 442, 260], "600 K": [null, null, null, null], "900 K": [null, null, null, null]}, "c": {"300 K": [727, 529, 332, 154], "600 K": [834, 636, 439, 249], "900 K": [882, 684, 485, 289]}}, "conductivity_over_relaxation_time_1e18_per_ohm_m_s": {"300 K": [0.0061, 0.061, 0.6, 5.3], "600 K": [0.0044, 0.044, 0.44, 4.0], "900 K": [0.0033, 0.033, 0.33, 3.1]}, "conductivity_over_relaxation_time_by_axis_1e18_per_ohm_m_s": {"a": {"300 K": [0.016, 0.16, 1.6, 14], "600 K": [0.011, 0.11, 1.1, 9.6], "900 K": [0.0076, 0.076, 0.75, 6.9]}, "b": {"300 K": [0.00021, 0.0021, 0.021, 0.29], "600 K": [null, null, null, null], "900 K": [null, null, null, null]}, "c": {"300 K": [0.002, 0.02, 0.19, 1.8], "600 K": [0.0018, 0.018, 0.18, 1.8], "900 K": [0.0018, 0.018, 0.18, 1.7]}}, "fermi_level_below_the_valence_band_top_eV": {"300 K": [-0.17, -0.11, -0.05, 0.03], "600 K": [-0.38, -0.26, -0.14, -0.01], "900 K": [-0.62, -0.44, -0.26, -0.07]}, "conductivity_mass_in_electron_masses": {"300 K": [4.6, 4.6, 4.7, 5.3], "600 K": [6.4, 6.4, 6.5, 7.1], "900 K": [8.5, 8.5, 8.6, 9.2]}, "seebeck_mass_in_electron_masses": {"300 K": [5.6, 5.6, 5.5, 4.6], "600 K": [4.8, 4.8, 4.8, 4.6], "900 K": [4.6, 4.6, 4.6, 4.6]}, "highest_power_factor_over_relaxation_time_1e10_W_per_m_K2_s": {"300 K": 9.2, "600 K": 15, "900 K": 18}, "doping_at_that_power_factor_per_cm3": {"300 K": 5e+20, "600 K": 1e+21, "900 K": 1e+21}, "seebeck_coefficient_at_that_power_factor_microvolt_per_K": {"300 K": 182, "600 K": 195, "900 K": 242}, "gap_of_these_bands_eV": 3.28}, "ground_state": {"method": "r²SCAN", "program": "dft", "energy_above_hull_meV_per_atom": 7, "magnetic_order": "none"}, "notes_on_the_results": {"notes": ["The bands have a gap of 3.28 eV, against a gap of 3.28 eV without spin–orbit coupling. r²SCAN puts empty f bands too low and filled ones too high, so these results would be unreliable if the narrow f bands of La lay near a band edge, which this calculation doesn't tell.", "The sums count the calculated bands' states within 1.2 eV of the band edges, with BoltzTraP2's limit on the Fermi function's argument (fd._FD_XMAX) set to 60. For the second set, our script finds the mean squared velocity at each energy in bins of 0.005 meV, on up to eight randomly shifted k-meshes.", "BoltzTraP2 interpolated the bands from 486 k-points that symmetry leaves distinct, and misses further points near the edges by about 1 meV. The crystal's lattice planes lie up to 12.8 Å apart, so each k-point near a band edge was put on a line of 16 across the zone, at right angles to those planes. As a check, the sums were repeated with lines of half as many, and with a Fourier series that is smoother from one line to the next, each time with other random shifts. That changes the given tables of Seebeck coefficients and conductivities by 4% or less, with a coefficient's size taken as at least 86 μV/K and at most 500. Any that it changes by over 5%, or doesn't give, is null, as is an axis's coefficient wherever its conductivity is. So is any mass or power factor that rests on one, or itself changes by over 10%, or whose best doping isn't settled.", "The values without an axis are for grains of all orientations side by side. It can conduct under 5% as well along b as it does at best, so the coefficient there is of little use.", "The highest power factor is sought among the dopings of 10¹⁷ to 10²¹ per cm³ that give the coefficient the carriers' own sign, and leave the Fermi level within 0.5 eV of the gap. At 600 and 900 K it is still rising at one of those limits.", "The remaining notes are on the crystal's structure and ground state.", "The crystal lies 7 meV per atom above another structure of this formula, a measured one (COD 1001022) in space group P2_1."]}, "run_times": {"this_property": ["r²SCAN+SOC single point with band energies, 4 runs (22 atoms, 40 k-points): from 47 s (bands at 43 k-points) to 2.9 min (bands at 191 k-points) on 16 vCPUs, summing to 8.0 min.", "BoltzTraP2, band interpolation and Boltzmann transport, 3 runs (22 atoms, 46 bands): from 48 s (272 irreducible k-points) to 57 s (486 irreducible k-points) on 4 vCPUs (AMD EPYC), summing to 2.6 min.", "Together these used 2.3 vCPU-hours."]}}